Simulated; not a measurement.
{"formula": "LiO2", "space_group": "Pbca", "property": "band gap", "method": {"name": "HSE06, without phonons or spin–orbit coupling, but for the values that name the coupling", "program": "dft", "known_error": "In our tests on 150 semiconductors to which it gave 1 to 4 eV, HSE06 missed the measured gap by 0.3 eV on average, and was up to about 1 eV too narrow in ionic ones."}, "caution": "The crystal's structure or ground state is in some doubt; see the notes after the results.", "structure": {"cell": {"a": 5.138, "b": 5.957, "c": 7.368}, "sites": [["Li", "8c", 0.0873, 0.2008, 0.12], ["O", "8c", 0.0888, -0.0059, 0.3374], ["O", "8c", 0.242, 0.0402, 0.4774]], "relaxed_in": "r²SCAN", "starting_structure": "a guess, made by putting other elements into another crystal's structure, and relaxing or resizing it with learned potentials"}, "values": {"band_gap_eV": 1.84, "gap_type": "direct", "valence_top_at": "Γ", "conduction_bottom_at": "Γ", "least_direct_gap_eV": 1.84, "band_gap_with_spin_orbit_eV": 1.84}, "ground_state": {"method": "r²SCAN", "program": "dft", "energy_above_hull_meV_per_atom": 97, "band_gap_eV": 0.52, "magnetic_order": "none"}, "notes_on_the_results": {"notes": ["Spin–orbit coupling doesn't change the gap in r²SCAN on this structure, and so is taken not to change HSE06's.", "The remaining notes are on the crystal's structure and ground state.", "Another structure of this formula, one from the Materials Project in space group Pnnm, lies 56 meV per atom below the crystal."]}, "run_times": {"this_property": ["HSE06 single point with band energies (24 atoms, 90 k-points, bands at 6 k-points): 27 s on 16 vCPUs (AMD EPYC).", "r²SCAN+SOC single point with band energies (24 atoms, 72 k-points, with a search for the band edges over many further k-points): 8 s on 16 vCPUs (AMD EPYC).", "Together these used 9.3 vCPU-minutes.", "Of these, the runs added for a study of the band edges with spin–orbit coupling (methods run: r²SCAN+SOC) used 2.1 vCPU-minutes.", "A calculation may also rest on runs that weren't added for it."]}}